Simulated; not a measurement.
{"material": "amorphous Zr₀.₇Si₀.₃O₂ on monolayer WSe₂", "family": "amorphous insulators on monolayer channels", "design": {"channel": "WSe2", "host": "Zr", "guest": "Si", "share": 0.3, "nitrogen": 0}, "what": "band alignment of amorphous Zr₀.₇Si₀.₃O₂ and monolayer WSe₂, as the mean of 16 stacks", "method": "A stack is periodic, with one perfect trigonal prismatic sheet of 12 formula units between the two faces of a film of the insulator. The film was melted and quenched alone by the learned potential PET-MAD, with every mass set to 25 u, and four hydrogens on each face, which extra anions balance (two H₂O in an oxide). Restraints kept it within 21 Å, the anions apart, and each hydrogen on an anion near its face. That potential, with D3's dispersion, laid the sheet on the film and set the stack's height. Then r²SCAN+rVV10 relaxed its atoms for up to about eight steps at Γ, and r²SCAN at one other k-point lined up the sheet and the film's middle by the potentials at their atoms. The insulator's edges are medians over 6 cells of the glass alone, which PET-MAD quenched and r²SCAN relaxed. They are from PBE0 with 1/ε∞ of exact exchange, in one snapshot of PET-MAD's zero-point and 300 K vibrations. The sheet is cut from the 2H crystal, as r²SCAN+rVV10 relaxes that. Its edges are the free sheet's in HSE06, each moved as spin–orbit coupling moves r²SCAN's. The code is our DFT code, but for the crystal, the spin–orbit shifts and the glass's ε∞, which are VASP's. The optical permittivity is from r²SCAN in VASP.", "check_against_measurements": {"summary": "This method failed its check, against 20 barriers for holes by photoemission on MoS₂ and WS₂ of one or more layers. A change of insulator was 1.31 eV off (root mean square), where 0.5 was allowed and predicting no change gives 1.28. The values were 1.0 eV off, and the worst, one each of TiO₂ and ZnO, 2.5 eV. Three changes of channel on silica were 0.95 eV off, against 0.57. Six conduction edges by internal photoemission were from 0.4 eV too low to 1.4 eV too high. These figures are from before hydrogen was tethered to the anions in the melt. The channel's gap, which the barrier for electrons subtracts, is unchecked, as are the density, the permittivity and the bonds.", "properties": {}}, "caveats": ["The barriers rest on the dipoles of the film's faces, which the potential and the assumed amount of hydrogen set, and the standard errors leave that out. The potential feels no long-range field, and nothing keeps a film unpolarised. So a stack's barriers are for the film's middle, between faces whose own can differ by 2 eV. An insulator that is grown on a sheet may meet it quite differently, and its screening of the sheet's gap isn't included.", "A stack has a gap if r²SCAN gives it over 0.3 eV at its one k-point. The others are averaged in, and the mean is unsound if they are the majority.", "By our own rule, a cell is partly crystallised if its cations' strongest Bragg peak is over half a perfect crystal's. Glassy ones have 0.15 to 0.4 of it, and some lie between.", "The hybrid's gaps of these glasses can miss those of real films by about 2 eV either way. Silica's is 9.9 eV against a measured 8.9 (Afanas'ev and Stesmans, 2000).", "The quick quench leaves defects in some films, such as molecules of water, or silicon with under four anions."], "percent_of_stacks_with_a_gap": 100.0, "channel_gap_ev": 1.763, "values": {"electron_barrier_ev": 1.121, "hole_barrier_ev": 3.341, "insulator_gap_ev": 6.225, "density_g_cm3": 4.33, "optical_permittivity": 3.728}, "standard_errors_of_sampling": {"electron_barrier_ev": 0.104, "hole_barrier_ev": 0.116, "insulator_gap_ev": 0.089, "density_g_cm3": 0.065, "optical_permittivity": 0.045}, "standard_deviation_between_stacks_ev": 0.369, "with_the_glass_edges_from": {"r2scan": {"electron_barrier_ev": 0.424, "hole_barrier_ev": 2.219}, "hse06": {"electron_barrier_ev": 0.796, "hole_barrier_ev": 2.957}, "dielectric_dependent_pbe0_at_rest": {"electron_barrier_ev": 1.231, "hole_barrier_ev": 3.473}}, "partly_crystallised_but_counted_with_the_rest": {"stacks": "0 of 16", "cells_of_the_glass": "0 of 6"}, "estimate_for_four_sheets": {"how": "No such stack was calculated. Four free sheets' edges are placed by the potentials at their outermost sheet's atoms, in the monolayer's line-up. They are from a 6×6 k-mesh, which can widen the gap by about 0.1 eV.", "electron_barrier_ev": 1.237, "hole_barrier_ev": 3.398, "channel_gap_ev": 1.59}, "definitions": "The barrier for holes is the channel's valence edge less the insulator's, and that for electrons is the insulator's conduction edge less the channel's. By our own rule, the glass's valence edge passes over one filled level for every 20 anions, which in oxides usually puts it 0.2 to 0.7 eV under the highest, and with nitrogen can put it further. Its conduction edge passes over up to as many empty levels that are spread over fewer than ten atoms.", "run_times": ["r²SCAN and HSE06 on the channel in our DFT code, 2 runs (3 to 12 atoms): 24 to 45 s each on 16 vCPUs (AMD EPYC, Intel Xeon).", "melt, quench and vibrations of the glass with PET-MAD, 6 runs (102 atoms): 1,764 to 1,959 s each on 4 vCPUs (AMD EPYC).", "r²SCAN relaxation of the glass in our DFT code, 6 runs (102 atoms): 129 to 312 s each on 16 vCPUs (AMD EPYC, Intel Xeon).", "levels of the glass in our DFT code, once with HSE06 and twice with dielectric-dependent PBE0, 6 runs (102 atoms): 191 to 314 s each on 16 vCPUs (AMD EPYC, Intel Xeon).", "melt and quench of the film with PET-MAD, 16 runs (132 atoms): 923 to 4,598 s each on 4 vCPUs (AMD EPYC, Intel Xeon).", "relaxation of the sheet on the film with PET-MAD and D3, 16 runs (168 atoms): 529 to 908 s each on 4 vCPUs (AMD EPYC).", "r²SCAN+rVV10 relaxation of the stack in our DFT code, 16 runs (168 atoms): 75 to 250 s each on 16 vCPUs (AMD EPYC, Intel Xeon)."]}